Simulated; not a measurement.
{"step": "NH3* + I* → NH2* + HI*", "face": "tetragonal MoSi₂(112)", "about": "Part of a network of reactions for the thermal atomic layer deposition of MoSi2 on itself. The slab was cut from the crystal at rev-vdW-DF2's lattice (a = 3.215, c = 7.867 Å), and is 8.3 Å thick, with its lowest 57% of atoms held and Si outermost. In rev-vdW-DF2 it had the lowest surface energy of 19 endings of 9 low-index faces that aren't polar, each in its smallest cell, at chemical potentials midway between those of the film's equilibria with its two neighbouring solids. In rev-vdW-DF2's tests of this slab with Cl, CO and an adatom, a finer k-mesh than the energies' moved an energy of adsorption by up to 0.02 eV (1.8%), a wider cell (where the site was the same) by 0.03 eV (2.3%), and more held layers by 0.09 eV (7.4%), where the percentages are of those energies' mean size. Its outer atoms shift off their symmetric places, in patterns that lie within 0.02 eV a cell of one another. The film is taken to be this form of the crystal, though it may grow in another, or be amorphous.", "method": "Plane-wave PAW DFT in our DFT code. rev-vdW-DF2 made the structures and vibrations, from starts that learned potentials proposed, and r²SCAN+rVV10, optB88-vdW and RPBE are single points on those structures. optB88-vdW is close kin to rev-vdW-DF2, so their agreement shows little, and RPBE has no dispersion, so it binds large fragments too weakly. A star marks what is adsorbed. Each fragment is alone in its cell on a clean face, where a film that grows is crowded and rough. Energies are electronic, with no zero-point energy unless they say so. The slab is Mo24Si60, with its lowest 48 atoms held, in a cell of 1.24 nm² by 25 Å, with a dipole correction. Its k-mesh is 2×2 shifted for structures and 3×3 for energies, which are extrapolated from a Gaussian smearing of 0.2 eV. Each energy had a search for lower electronic states. rev-vdW-DF2's also tested for a magnet, and the other methods have spin only where it found one. Wavenumbers are with the slab held still, so by the reduced mass the stretch of a bond to one of its atoms is too low, by up to about half where that atom is much the lighter. Reactants and products are each at their lowest found, and apart, from runs that aren't among those timed here. Atoms count as bonded within 1.22 times the sum of their covalent radii plus 0.1 Å, and hollows of different stacking aren't told apart.", "search": "The learned potential PET-MAD began 18 scans and 40 guesses with the bonds half made, and refined the lowest, which it also tried at 24 other places. Another learned potential climbed from 32 copies of the lowest tops. DFT tried 3 of the lowest paths, and a lower one may exist. Moves between sites and conformers are taken to be faster than the step. One calculator jumped between all these structures, which is the likely cause of any warning on its trajectory's energy.", "known_errors": ["Against 15 barriers of small molecules on Ru, Rh, Ir and NiAl, derived from measurements (three are those of functionals that match molecular beams, one of them RPBE), the mean absolute error was 0.41 eV (46% of the mean size) in rev-vdW-DF2, 0.50 (55%) in r²SCAN+rVV10, 0.35 (39%) in optB88-vdW and 0.16 (18%) in RPBE. On average rev-vdW-DF2 put the 7 from the gas 0.56 eV (77%) too low, the 5 splittings on the surface 0.29 eV (31%) too low and the 3 recombinations 0.28 eV (22%) too high. In rev-vdW-DF2, 29 differences between them of over 0.2 eV (0.87 on average) were 58% off, and 86% had the right sign. So rev-vdW-DF2 missed our pass mark (0.2 eV and 25%, with differences under 50% off and 85% right in sign). RPBE met it. Trends between faces are barely tested. No measured case had a halogen, a precursor or a large ligand, or was on Mo or a silicide.", "A random 162 steps were searched again on PET-MAD alone, about three times as hard and from another seed. In rev-vdW-DF2 its top was over 0.1 eV lower (about 14% of a typical barrier) in 24, and that much higher in 11. Only 10 of the lower ones were converged saddles that lead to the products, and those were at most 0.5 eV lower.", "As a test of the program alone, VASP made r²SCAN+rVV10 single points on the same structures for 1099 steps of smaller fragments without spin. Its barriers differed from our DFT code's by a mean 0.004 eV (0.6% of their mean size), and by at most 0.03."], "outcome": "The top is a saddle that was converged on DFT's forces, with a negative curvature along its mode. DFT relaxations from its two sides gave the structures before and after it. Those could stop at 0.05 eV/Å, so either may be a shelf and no true minimum.", "top_above_the_reactants_eV": {"rev-vdW-DF2": 1.25, "r²SCAN+rVV10": 1.38, "optB88-vdW": 1.18, "RPBE": 1.27, "range": "0.20 eV, 16% of their mean size (0.20 eV without RPBE)"}, "reaction_energy_eV": {"rev-vdW-DF2": 1.2, "r²SCAN+rVV10": 1.34, "optB88-vdW": 1.14, "RPBE": 1.24, "range": "0.20 eV, 16% of their mean size (0.20 eV without RPBE)", "signs": "agree"}, "rates": {"about": "By transition-state theory, at kT/h over the highest in free energy of the top and the two sides, with no tunnelling, diffusion or count of equivalent paths. Where two fragments meet, a constant is per site, and is to be multiplied by both coverages. The adsorbate's atoms vibrate harmonically on a rigid slab, with imaginary modes and those under 50 cm⁻¹ raised to that, which understates the entropy of what is loosely bound.", "°C": [200, 300, 400], "forward": {"rev-vdW-DF2_zero_point_change_to_the_top_eV": -0.21, "rev-vdW-DF2_prefactor_over_the_top_at_300_°C_per_s": "1.3e+13", "log10_rate_constant_per_s": {"rev-vdW-DF2": [2.0, 4.0, 5.4], "r²SCAN+rVV10": [0.6, 2.8, 4.4], "optB88-vdW": [2.6, 4.6, 5.9], "RPBE": [1.7, 3.8, 5.2], "range": [2.0, 1.8, 1.5], "range_without_RPBE": [2.0, 1.8, 1.5]}}, "backward": {"rev-vdW-DF2_zero_point_change_to_the_top_eV": -0.01, "rev-vdW-DF2_prefactor_over_the_top_at_300_°C_per_s": "3.1e+12", "log10_rate_constant_per_s": {"rev-vdW-DF2": [12.1, 12.1, 12.2], "r²SCAN+rVV10": [12.2, 12.2, 12.3], "optB88-vdW": [12.1, 12.2, 12.2], "RPBE": [12.2, 12.2, 12.3], "range": [0.1, 0.1, 0.1], "range_without_RPBE": [0.1, 0.1, 0.1]}}}, "in_rev-vdW-DF2": {"apart": {"NH3*": "N to 1 Si", "I*": "I to 1 Si", "HI*": "no bond to the slab", "NH2*": "N to 1 Si"}, "along_the_path": {"before": {"eV_against_the_top_on_the_structures_mesh": -1.44, "parting_N1–H2_Å": 1.04, "forming_H2–I5_Å": 2.81, "bonded": "N to 1 Si; I to 1 Si"}, "top": {"eV_against_the_top_on_the_structures_mesh": 0.0, "parting_N1–H2_Å": 2.56, "forming_H2–I5_Å": 1.64, "bonded": "N to 1 Si"}, "after": {"eV_against_the_top_on_the_structures_mesh": -0.07, "parting_N1–H2_Å": 3.26, "forming_H2–I5_Å": 1.67, "bonded": "N to 1 Si"}}, "at_the_top": {"bonds_to_the_slab_Å": {"N1–Si(s)": [1.73]}, "own_bonds_Å": {"N1–H3": 1.02, "N1–H4": 1.02, "H2–I5": 1.64}, "bader_charge_e": -0.76, "bader_charges_e": {"N1": -1.49, "H2": -0.03, "H3": 0.38, "H4": 0.38, "I5": 0.01}, "work_function_eV": {"clean": 4.58, "with_it": 4.39}, "largest_move_of_a_slab_atom_Å": 0.16, "wavenumbers_cm-1": "215i 11 23 34 128 143 194 334 403 635 755 1503 2079 3429 3534", "structure_Å": "N1 0.00 0.00 1.89; H2 -2.54 0.02 2.27; H3 0.57 0.65 2.43; H4 -0.28 -0.82 2.43; I5 -3.76 -0.50 3.23; Si(s) 0.10 -0.03 0.16"}}, "notes_on_the_results": {"doubts": ["The minimum just before the top, with the reactants side by side, lies 0.23 eV below them apart, so the barrier from there is that much higher."]}, "run_times": ["a search for a fragment's poses with the learned potential PET-MAD (88 atoms): 139 s on 16 vCPUs (AMD EPYC).", "a search for a step's saddles with the learned potential PET-MAD (89 atoms): 2,014 s on 16 vCPUs (AMD EPYC).", "rev-vdW-DF2 search for a saddle and its ends in our DFT code, with the learned potential PET-MAD choosing the steps (89 atoms): 730 s on 16 vCPUs (AMD EPYC).", "rev-vdW-DF2 relaxation of a slab in our DFT code (84 atoms): 23 s on 16 vCPUs (AMD EPYC).", "rev-vdW-DF2 single point on a slab in our DFT code, with a search for lower electronic states, 3 runs (84 to 89 atoms): 16 to 293 s each on 16 vCPUs (AMD EPYC).", "r²SCAN+rVV10 single point on a slab in our DFT code, with a search for lower electronic states, 2 runs (84 to 89 atoms): 92 to 157 s each on 16 vCPUs (AMD EPYC).", "optB88-vdW single point on a slab in our DFT code, with a search for lower electronic states, 2 runs (84 to 89 atoms): 29 to 61 s each on 16 vCPUs (AMD EPYC).", "RPBE single point on a slab in our DFT code, with a search for lower electronic states, 2 runs (84 to 89 atoms): 36 to 41 s each on 16 vCPUs (AMD EPYC).", "searches for saddles and their ends with a learned potential, and not DFT (89 atoms): 38 s on one shared H100.", "rev-vdW-DF2 force constants of an adsorbate by finite differences in our DFT code (89 atoms): 430 s on 16 vCPUs (AMD EPYC)."]}